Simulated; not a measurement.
{"title": "The resistivity that dilute H adds to MoSi2", "method": "Plane-wave PAW DFT in our DFT code, at 570 eV with a Fermi–Dirac smearing of 0.1 eV. In a small cell of 81 sites, r²SCAN relaxed each defect from one or more shaken starts with no symmetry, and the lowest end was searched for lower electronic and magnetic states in each functional but LAK, which is run without spin, and only where r²SCAN finds no moment. A moment that gains under 0.01 eV is dropped. That form, and up to two within 0.2 eV of it, were then relaxed with their symmetry held in a large cell of 225 sites at the crystal's own lattice, which chose between them. The resistivity is that of a lone defect in the infinite metal, to all orders in the large cell's self-consistent potential (on 3×3×3 k-points), and is averaged over its equivalent sites and orientations. One at.% is one defect for each 100 of the crystal's atoms. PBEsol, RPBE and LAK take the same structure, scaled to their own volume of the crystal. It's the cold, dilute limit, with no phonons, clusters or Kondo effect, and with no spin–orbit coupling unless that is named.", "our tests": "In our r²SCAN tests on about ten symmetric defects in six good metals, a denser mesh or a smearing of 0.04 eV changed the resistivity by at most 2%, and a cell of half the size by at most 4% (or 5% for one very weak scatterer). On 28 impurities' places, about twice as many fresh starts of the same kinds found nothing lower by more than about 0.01 eV, but other kinds of start often did. The functionals' spread is no bound on the error. Every guest between the sites also had a separate search, which began with it in a host atom's place. That found a lower form for about one in twelve, all in compounds, and their records give that form or tell of it. About half of all the guests between the sites also had a wider search in VASP, which led to a form lower than ours for about 4% of them, so some of the rest probably have one too. Where H, B, C, N, O, F, P, S, Cl or Ar stands for a host atom, it was also searched from farther off that site. That found a lower form or pair at about one site in five, as their records say. Other guests had that search only in a few roomy hosts. About 600 of the searched sites also had a wider search in VASP, which led to a still lower form or pair at about 4% of them, so some of the rest probably have one too.", "lab check": "This method passed its lab check on elemental metals. The main method differed from the measured residual resistivities of 67 solutes and vacancies, in 12 elemental metals, by 30% on average, where our limit for passing is 35%. The 6 vacancies were off by a factor of 1.6 on average (5 too high), and the 12 solutes in cobalt by a factor of 1.6 on average (11 too low). The worst was a magnetic solute, too low by a factor of 4.9 in r²SCAN, but within a quarter in three other functionals. The main method differed from 6 less certain values, among them Ru's only two, by a factor of 2.3 on average. We found no measurement for Rh, Ir or a compound.", "host": {"formula": "MoSi2", "structure": "C11b", "space group": "I4/mmm (139)", "a, b and c in r²SCAN, Å": [3.202, 3.202, 7.819]}, "defects": [{"defect": "H between the sites", "the added resistivity in the dilute limit, in µΩ·cm per at.%, as a mean over directions": {"r²SCAN": 12.7, "PBEsol": 8.97, "RPBE": 10.2, "LAK": 18.4}, "the methods' range, as % of their mean": 75, "that resistivity along each axis, in r²SCAN": {"a": 14.1, "c": 9.81}, "that resistivity from the small cell, in r²SCAN": {"relaxed": 22.4}, "the relaxed defect, in r²SCAN": {"nearest atoms' distances from it, Å (and those of their sites in the perfect crystal)": ["2 Si at 1.80 (1.65)", "2 Mo at 1.84 (1.84)"], "largest move of a host atom, Å": 0.15, "swelling of the crystal at a fixed number of sites, Å³, from the stress": 3.0, "Bader charge, e": -0.62, "host atoms' median Bader charges, e": {"Mo": 0.15, "Si": -0.08}}, "search": {"starts": 7, "of which ended in this form": 7}, "doubts": ["Some of these results are doubtful; see the notes after them."], "notes_on_the_results": {"doubts": ["Defects add very much in this crystal, as they do in semimetals. The value is only the slope at vanishing concentration, with the pure, cold crystal's Fermi level. A whole at.% would shift and blur the bands, and may add far less, as it may at room temperature.", "The small cell's value is 76% higher, so the large one's may not have converged.", "In r²SCAN, PBEsol, RPBE and LAK the program warns that the defect's disturbance fills the supercell."]}}, {"defect": "H bound to a vacancy on the Mo site", "the added resistivity in the dilute limit, in µΩ·cm per at.%, as a mean over directions": {"r²SCAN": 72.9, "PBEsol": 81.3, "RPBE": 78.8, "LAK": 64.4}, "the methods' range, as % of their mean": 23, "that resistivity along each axis, in r²SCAN": {"a": 100.0, "c": 18.2}, "that resistivity from the small cell, in r²SCAN": {"relaxed": 69.2, "with the host's atoms left on their sites": 90.2}, "the relaxed defect, in r²SCAN": {"nearest atoms' distances from it, Å (and those of their sites in the perfect crystal)": ["1 Si at 1.54 (1.37)"], "largest move of a host atom, Å": 0.17, "distance from the site's middle, Å": 1.25, "swelling of the crystal at a fixed number of sites, Å³, from the stress": 0.0, "Bader charge, e": -0.68, "host atoms' median Bader charges, e": {"Mo": 0.15, "Si": -0.08}}, "search": {"starts": 6, "of which ended in this form": 4, "next lowest ends, in r²SCAN": [{"eV higher, in the large cell": 0.08, "nearest atoms": {"Mo": 1, "Si": 2}, "shortest distance, Å": 1.78}]}, "doubts": ["Some of these results are doubtful; see the notes after them."], "notes_on_the_results": {"doubts": ["Defects add very much in this crystal, as they do in semimetals. The value is only the slope at vanishing concentration, with the pure, cold crystal's Fermi level. A whole at.% would shift and blur the bands, and may add far less, as it may at room temperature."]}}, {"defect": "H bound to a vacancy on the Si site", "the added resistivity in the dilute limit, in µΩ·cm per at.%, as a mean over directions": {"r²SCAN": 159.0, "PBEsol": 120.0, "RPBE": 134.0, "LAK": 219.0}, "the methods' range, as % of their mean": 63, "that resistivity along each axis, in r²SCAN": {"a": 159.0, "c": 159.0}, "that resistivity from the small cell, in r²SCAN": {"relaxed": 258.0, "with the host's atoms left on their sites": 351.0}, "the relaxed defect, in r²SCAN": {"nearest atoms' distances from it, Å (and those of their sites in the perfect crystal)": ["1 Mo at 1.75 (1.73)"], "largest move of a host atom, Å": 0.14, "distance from the site's middle, Å": 0.89, "swelling of the crystal at a fixed number of sites, Å³, from the stress": -1.7, "Bader charge, e": -0.29, "host atoms' median Bader charges, e": {"Mo": 0.16, "Si": -0.08}}, "search": {"starts": 6, "of which ended in this form": 3, "next lowest ends, in r²SCAN": [{"eV higher, in the small cell": 0.47, "nearest atoms": {"Mo": 2, "Si": 2}, "shortest distance, Å": 1.89}, {"eV higher, in the small cell": 3.98, "nearest atoms": {"Mo": 2, "Si": 1}, "shortest distance, Å": 1.79}, {"eV higher, in the small cell": 4.93, "nearest atoms": {"Mo": 3, "Si": 1}, "shortest distance, Å": 1.83}]}, "doubts": ["Some of these results are doubtful; see the notes after them."], "notes_on_the_results": {"doubts": ["Defects add very much in this crystal, as they do in semimetals. The value is only the slope at vanishing concentration, with the pure, cold crystal's Fermi level. A whole at.% would shift and blur the bands, and may add far less, as it may at room temperature.", "The small cell's value is 62% higher, so the large one's may not have converged.", "Its r²SCAN energy of formation is about 0.3 eV lower than in the small cell, and so may not have converged.", "In r²SCAN, PBEsol, RPBE and LAK the program warns that the defect's disturbance fills the supercell."]}}], "where it sits": {"about": "Each place's energy over the lowest one's, in eV, with any host atom that it replaces returned to the crystal. Vibrations are left out, and this doesn't say how much dissolves. The energies depend on the host's chemical potentials, and are given at the two outer bounds, where one of its own point defects costs nothing. A compound that forms a second phase first can stop an eV or more short of either. A functional is left out if those defects lack it, or if in it they would form by themselves. A place that is lowest at both bounds is lowest at any composition, and otherwise these don't settle it.", "at the bound that is rich in Mo": {"between the sites": {"r²SCAN": 0.93, "PBEsol": 0.81, "RPBE": 0.92}, "bound to a vacancy on the Mo site": {"r²SCAN": 6.17, "PBEsol": 6.03, "RPBE": 5.71}, "bound to a vacancy on the Si site": {"r²SCAN": 0.0, "PBEsol": 0.0, "RPBE": 0.0}}, "at the bound that is rich in Si": {"between the sites": {"r²SCAN": 0.66, "PBEsol": 0.52, "RPBE": 0.56}, "bound to a vacancy on the Mo site": {"r²SCAN": 0.0, "PBEsol": 0.0, "RPBE": 0.0}, "bound to a vacancy on the Si site": {"r²SCAN": 2.68, "PBEsol": 2.59, "RPBE": 2.32}}, "halfway between those": {"between the sites": {"r²SCAN": 0.0, "PBEsol": 0.0, "RPBE": 0.0}, "bound to a vacancy on the Mo site": {"r²SCAN": 2.29, "PBEsol": 2.35, "RPBE": 2.11}, "bound to a vacancy on the Si site": {"r²SCAN": 0.55, "PBEsol": 0.63, "RPBE": 0.42}}}, "series": ["The resistivity of H between the sites in conductors for wiring (those whose own defects typically add over 60 µΩ·cm per at.%)", "The resistivity of foreign atoms between the sites of MoSi2", "The resistivity of H in place of an atom in conductors for wiring (those whose own defects typically add over 60 µΩ·cm per at.%)", "The resistivity of foreign atoms on the Mo site of MoSi2", "The resistivity of foreign atoms on the Si site of MoSi2"], "structures, in r²SCAN": {"crystal": {"primitive vectors, Å": [[0.0, -3.2017, 0.0], [-3.2017, 0.0, 0.0], [1.6009, -1.6009, -3.9094]], "atoms, Å": ["Mo 0 0 0", "Si -1.6009 -1.6009 -1.288", "Si 0 -3.2017 -2.6215"], "supercell, in primitive vectors": [[0, 5, 0], [-5, 0, 0], [-4, 4, 3]]}, "H between the sites": {"place in the crystal, Å": [0.0, -1.601, -0.902], "nearest atoms, from there": ["H 0 0 0", "Si -1.748 0 -0.424", "Si 1.748 0 -0.424", "Mo 0 -1.604 0.904", "Mo 0 1.604 0.904", "Si 0 1.629 -1.737", "Si 0 -1.629 -1.737", "Si 1.617 0 2.209", "Si -1.617 0 2.209", "Mo 1.604 0 -2.997", "Mo -1.604 0 -2.997", "Si -1.605 -3.209 -0.387", "Si 1.605 -3.209 -0.387", "Si -1.605 3.209 -0.387", "Si 1.605 3.209 -0.387", "Mo -3.203 -1.602 0.902", "Mo 3.203 -1.602 0.902", "Mo -3.203 1.602 0.902", "Mo 3.203 1.602 0.902", "Si 0 1.603 3.528", "Si 0 -1.603 3.528", "Si -3.22 1.627 -1.732", "Si 3.22 1.627 -1.732", "Si -3.22 -1.627 -1.732", "Si 3.22 -1.627 -1.732"]}, "H bound to a vacancy on the Mo site": {"place in the crystal, Å": [0.0, 0.0, 0.0], "nearest atoms, from there": ["H 0 0 -1.25", "Si 1.55 1.55 1.244", "Si -1.55 1.55 1.244", "Si 1.55 -1.55 1.244", "Si -1.55 -1.55 1.244", "Si 0 0 2.626", "Si -1.651 1.651 -1.259", "Si 1.651 1.651 -1.259", "Si -1.651 -1.651 -1.259", "Si 1.651 -1.651 -1.259", "Si 0 0 -2.787", "Mo 0 -3.198 -0.004", "Mo 0 3.198 -0.004", "Mo -3.198 0 -0.004", "Mo 3.198 0 -0.004", "Si 0 3.195 -2.608", "Si -3.195 0 -2.608", "Si 3.195 0 -2.608", "Si 0 -3.195 -2.608", "Si 0 3.204 2.615", "Si -3.204 0 2.615", "Si 3.204 0 2.615", "Si 0 -3.204 2.615"]}, "H bound to a vacancy on the Si site": {"place in the crystal, Å": [-1.601, -1.601, -1.288], "nearest atoms, from there": ["H 0 0 -0.894", "Si 0 0 2.441", "Si 1.57 1.57 -1.305", "Si -1.57 1.57 -1.305", "Si 1.57 -1.57 -1.305", "Si -1.57 -1.57 -1.305", "Mo 0 0 -2.648", "Mo 1.646 -1.646 1.323", "Mo -1.646 -1.646 1.323", "Mo 1.646 1.646 1.323", "Mo -1.646 1.646 1.323", "Si 0 -3.129 0.009", "Si 0 3.129 0.009", "Si -3.129 0 0.009", "Si 3.129 0 0.009", "Si 0 3.189 2.578", "Si 3.189 0 2.578", "Si -3.189 0 2.578", "Si 0 -3.189 2.578", "Mo 0 3.2 -2.627", "Mo -3.2 0 -2.627", "Mo 3.2 0 -2.627", "Mo 0 -3.2 -2.627", "Si 1.587 1.587 3.899", "Si -1.587 1.587 3.899", "Si 1.587 -1.587 3.899", "Si -1.587 -1.587 3.899"]}}, "run_times": ["r²SCAN relaxation of the perfect crystal in our DFT code (3 atoms): 12 s on 8 vCPUs (AMD EPYC).", "r²SCAN relaxations from several starts, without symmetry, in our DFT code, 3 runs (81 to 82 atoms): 1,010 to 1,629 s each on 16 vCPUs (AMD EPYC).", "r²SCAN search for lower electronic states in our DFT code, 3 runs (81 to 82 atoms): 386 to 574 s each on 16 vCPUs (AMD EPYC).", "PBEsol stresses of the perfect crystal, for its volume, in our DFT code (3 atoms): 15 s on 8 vCPUs (AMD EPYC).", "PBEsol search for lower electronic states in our DFT code, 3 runs (81 to 82 atoms): 174 to 279 s each on 16 vCPUs (AMD EPYC).", "RPBE stresses of the perfect crystal, for its volume, in our DFT code (3 atoms): 17 s on 8 vCPUs (AMD EPYC).", "RPBE search for lower electronic states in our DFT code, 3 runs (81 to 82 atoms): 208 to 259 s each on 16 vCPUs (AMD EPYC).", "r²SCAN relaxation in our DFT code, 4 runs (225 to 226 atoms): 302 to 660 s each on 16 vCPUs (AMD EPYC).", "r²SCAN residual resistivity in our DFT code, 8 runs (81 to 226 atoms): 86 to 512 s each on 16 vCPUs (AMD EPYC).", "PBEsol residual resistivity in our DFT code, 3 runs (225 to 226 atoms): 260 to 362 s each on 16 vCPUs (AMD EPYC).", "RPBE residual resistivity in our DFT code, 3 runs (225 to 226 atoms): 273 to 361 s each on 16 vCPUs (AMD EPYC).", "LAK stresses of the perfect crystal, for its volume, in our DFT code (3 atoms): 19 s on 8 vCPUs (AMD EPYC).", "LAK residual resistivity in our DFT code, 3 runs (225 to 226 atoms): 410 to 478 s each on 16 vCPUs (AMD EPYC).", "r²SCAN single point on the perfect supercell in our DFT code, 2 runs (81 to 225 atoms): 13 to 27 s each on 16 vCPUs (AMD EPYC).", "PBEsol single point on the perfect supercell in our DFT code (225 atoms): 24 s on 16 vCPUs (AMD EPYC).", "RPBE single point on the perfect supercell in our DFT code (225 atoms): 25 s on 16 vCPUs (AMD EPYC).", "r²SCAN stresses of the perfect crystal, for its volume, in our DFT code (3 atoms): 15 s on 8 vCPUs (AMD EPYC)."]}